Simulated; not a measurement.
{"formula": "SbCl3F6", "space_group": "Cmce", "property": "Mössbauer parameters", "of": {"nucleus": "121Sb"}, "method": {"name": "r²SCAN+rVV10", "program": "dft", "known_error": "In our tests its isomer shifts missed 16 measured ones by 0.5 mm/s on average, and its quadrupole couplings missed 83 measured ones of various elements, three of them Sb's, by 10% in the median."}, "notes": ["The parameters are for atoms at rest. Velocities are for the γ ray of 37.13 keV. The coupling is eQVzz, for the ground level's tabulated quadrupole moment Q of −543 mb (Stone, IAEA, INDC(NDS)-0833, 2021).", "The isomer shift is against InSb, from the density at the nucleus by a straight line that is fitted to the measured shifts of 16 sites. In our tests that line put InSb itself at +0.47 mm/s, and not at zero. How well it ranks similar crystals hasn't been tested.", "Spin–orbit coupling is left out, which can move the gradients at and beside Sb. In our tests it moved some heavy elements' by next to nothing, and Bi's in Bi₂Se₃ by over half.", "The remaining notes are on the crystal's structure and ground state.", "In a crystal of molecules, the gap in r²SCAN+rVV10 was typically 35 to 45% narrower than by G₀W₀ in our tests."], "structure": {"cell": {"a": 10.387, "b": 11.102, "c": 12.037}, "sites": [["Sb", "8f", 0, 0.2049, 0.0585], ["Cl", "8e", 0.25, 0.4411, 0.25], ["Cl", "16g", 0.1616, 0.0466, 0.3594], ["F", "8f", 0, 0.0518, 0.1261], ["F", "8f", 0, 0.1359, 0.4937], ["F", "16g", 0.1269, 0.2408, 0.6608], ["F", "16g", 0.131, 0.1627, 0.9579]], "relaxed_in": "r²SCAN+rVV10", "starting_structure": "a calculated one from the Materials Cloud three-dimensional crystals database, as copied in the data set Massive Atomic Diversity"}, "values": {"sites": {"Sb": {"isomer_shift_mm_per_s": 9.91, "quadrupole_coupling_mm_per_s": -1.5, "Vzz_1e21_V_per_m2": 3.42, "asymmetry": 0.12, "Vzz_axis": "towards a neighbouring F"}}}, "ground_state": {"method": "r²SCAN+rVV10", "program": "dft", "energy_above_hull_meV_per_atom": 0, "magnetic_order": "none"}, "notes_on_the_results": {"notes": ["By Löwdin's projections, Sb's valence shell holds 0.87 s and 1.46 p electrons, of which the p orbital along the axis of Vzz holds 0.49 electrons, and the two across it 0.49 each on average. These counts move charge from anions to cations, so they compare only between sites with like neighbours, and to about 0.03 electron. In our tests an imbalance of under 0.2 electron followed the gradient poorly. In a few test crystals an s electron was worth about −19 mm/s of shift, and a p electron +1."]}, "run_times": {"this_property": ["r²SCAN+rVV10 single point with electric field gradients (40 atoms, 75 k-points): 22 s on 16 vCPUs (Intel Xeon).", "r²SCAN+rVV10 single point (40 atoms, 75 k-points): 29 s on 16 vCPUs (Intel Xeon).", "Together these used 14 vCPU-minutes."]}}